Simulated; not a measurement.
{"subject": "Diffusion of one Na adatom on Ge(100)-(2×1), with one H on each dimer atom", "series": ["Adatoms on Ge(100)-(2×1), with one H on each dimer atom, in which the adatom changes"], "substrate": "The cell has Ge₅₆H₂₄ and one adatom, in 11.31 × 11.31 Å at 90°, and is 26.2 Å high. The slab was cut from the bulk crystal, with 7 atomic layers and an H-capped back. The lowest 2 layers and their H are held. Its lattice constants are r²SCAN+rVV10's. The clean slab was relaxed in each semilocal method, also from one random shake, which found nothing lower by over 0.02 eV.", "method": {"r²SCAN+rVV10": "Plane-wave PAW in the DFT code, with a cutoff of 510 eV (the middle of a smooth one), 2 × 2 k-points shifted off Γ, Gaussian smearing of 0.01 eV extrapolated to zero, and a dipole correction. Spin is collinear, with a free moment. Each site and saddle is converged to 0.03 eV/Å on DFT's own forces, and each saddle's DFT curvature along its path is negative or nearly zero, unless a doubt says otherwise. Forces had an SCF tolerance of 1e-6 eV an atom, which is looser than the default. Each energy had the default, and the program's search for lower electronic states.", "rev-vdW-DF2": "Converged in the same way in the same cell, with a cutoff of 510 eV. r²SCAN+rVV10's points didn't give its barriers, so it had a search of its own, from those paths.", "PBEsol": "Converged in the same way in the same cell, with a cutoff of 510 eV. Its points began at r²SCAN+rVV10's, and it had no search of its own for other sites or paths.", "HSE06+D3(BJ)": "Single points on r²SCAN+rVV10's structures, at 510 eV, with the search for lower electronic states. D3 has its published weights, under which its coefficients can jump along a path, so the barriers are HSE06's without it. Only each route's highest saddle was repeated.", "search": "The learned potential PET-MAD-S v1.6.0, corrected to this case's 23 r²SCAN+rVV10 points, proposed the structures. From 16 unlike places it found 3 sites and traced 3 paths between sites. Exchange with the surface's atoms isn't covered. Every energy here is DFT's, but which sites a saddle joins, and the stability of each point in other directions, rest on that corrected potential. Two uncorrected potentials also relaxed starts on and between the surface's caps. DFT tried 4 proposals of theirs, which gave no site under the lowest until then. One more round let routes stop at minima beneath the surface that lie above the lowest site, and gave no clearly lower route on the corrected potential.", "left_out": "The energies have no zero-point or thermal part, and no spin–orbit coupling. The cell is neutral, and the surface has no defects but those named."}, "known_errors": ["Against 87 measured barriers on flat faces, mostly of metals, r²SCAN+rVV10's median error is 26% (0.08 eV), more often too high than too low, which misses our mark of 20%. Between cases that share an adatom or a substrate and differ by over 0.1 eV, it has the right order in 169 of 186 pairs, with a mean error of 47% of the mean difference. The measurements have errors too, and those of different laboratories sometimes differ severalfold. Only 9 of them aren't on metals (Ge(001), Si(001), TiO2(110), graphene), and there the median error is 31% (0.09 eV), or 26% in PBEsol.", "Against 26 measured adsorption energies of metal atoms, nearly all on metals, r²SCAN+rVV10's median error is 26% (0.53 eV; always guessing the measured median gives 15%), and it binds too strongly in 21. That misses our mark of 10%.", "A harder search from other starts, begun on another potential, was made for 19 random cases of this sort (4 slower ones, on the less symmetric faces above all, had not ended, and may do worse). It changed 1 of 18 barriers by over 0.03 eV (+0.12 eV), and 3 more had a value in only one of the searches. Rearranged structures are only met by chance, and it met one over 0.1 eV below the usual search's lowest in 4 of those cases. In one its lowest site was 0.1 eV (3%) lower.", "Thicker or wider slabs of this sort weren't tried with an adatom."], "meanings": "An adsorption energy is from the clean slab and the free atom, and is negative where the atom binds. A barrier for hopping is the highest saddle on the lowest route that was found from the adatom's lowest site to a copy of it, less that site's energy. A structure counts as rearranged, and not as a site, if an atom of the slab has left its place, or if the adatom lies over 2 Å below where it would touch the slab from above (by covalent radii). Hydrogen isn't counted in that height, and at a site the hydrogens may have turned, and one may have left its atom, by up to 4.2 Å.", "doubts": ["Some of these results are doubtful; see the notes after them."], "energies_eV": {"barrier for hopping, in the easiest direction": {"r²SCAN+rVV10": 0.033, "rev-vdW-DF2": 0.057, "PBEsol": 0.045, "HSE06": 0.023}, "barrier for hopping, in any other direction": {"r²SCAN+rVV10": 0.35, "rev-vdW-DF2": 0.325, "PBEsol": 0.318, "HSE06": 0.276}, "adsorption energy": {"r²SCAN+rVV10": -1.095, "rev-vdW-DF2": -1.129, "PBEsol": -1.199, "HSE06+D3(BJ)": -1.024}}, "agreement_between_methods": ["The barrier for hopping spans 0.034 eV among these 4 methods, or 86% of their mean size.", "The adsorption energy spans 0.175 eV among these 4 methods, or 16% of their mean size.", "They agree on the sign of each energy that more than one of them gives."], "rates_per_second": {"about": "At 25, 100, 250 and 400 °C, for crossing one copy of that saddle from the site that its barrier counts from, by transition-state theory with no tunnelling or recrossing. Every method takes r²SCAN+rVV10's prefactors, which treat the adatom alone, on a held slab, as a quantum harmonic oscillator. The prefactors haven't been checked against measurements, and an error of 0.1 eV in a barrier changes a rate 49-fold at 25 °C and 5.6-fold at 400 °C.", "hopping, in the easiest direction": {"prefactor": "2.4e12, 2.4e12, 2.4e12, 2.4e12 (from vibrations of 1.9, 2.2 and 5.9 THz at the site, and 3.0 and 3.6 THz across the saddle)", "note": "The barrier is under 3 kT from 25 °C in r²SCAN+rVV10, rev-vdW-DF2, PBEsol and HSE06. The motion is then no longer by separate hops, and the rate is only a scale.", "r²SCAN+rVV10": "6.8e11, 8.7e11, 1.2e12, 1.4e12", "rev-vdW-DF2": "2.7e11, 4.1e11, 6.8e11, 9.0e11", "PBEsol": "4.2e11, 6.0e11, 8.9e11, 1.1e12", "HSE06": "1.0e12, 1.2e12, 1.4e12, 1.6e12", "fastest_over_slowest": "3.8, 2.9, 2.1, 1.8"}, "hopping, in any other direction": {"prefactor": "1.0e12, 1.0e12, 1.0e12, 1.0e12 (from vibrations of 1.9, 2.2 and 5.9 THz at the site, and 4.3 and 5.7 THz across the saddle)", "r²SCAN+rVV10": "1.3e6, 1.9e7, 4.4e8, 2.5e9", "rev-vdW-DF2": "3.3e6, 4.2e7, 7.7e8, 3.8e9", "PBEsol": "4.4e6, 5.3e7, 9.0e8, 4.3e9", "HSE06": "2.2e7, 1.9e8, 2.3e9, 8.9e9", "fastest_over_slowest": "18, 10, 5.2, 3.6"}}, "routes_in_r²SCAN+rVV10": {"barrier for hopping, in the easiest direction": "The route runs along the dimer rows. On the corrected potential the route has 3 moves, of 1.2, 1.8 and 1.2 Å, and advances by (2.8, 2.8) Å.", "barrier for hopping, in any other direction": "The route runs across the dimer rows. On the corrected potential the route has 4 moves, of 1.2, 4.3, 4.3 and 1.2 Å, and advances by (-5.7, 5.7) Å."}, "sites_and_saddles_in_r²SCAN+rVV10": {"lowest site": {"nearest_neighbours_A": "2 H at 2.56, 1 Ge at 2.89, 1 Ge at 2.90, 4 Ge at 3.29, 1 Ge at 3.42, 1 Ge at 3.43", "height_over_the_clean_slab's_outermost_atom_A": -1.2, "most_displaced_atom_of_the_slab": "Ge, by 0.13 Å", "adatom's_Bader_charge_e": 0.87, "adatom's_Hirshfeld_moment_muB": 0.0, "atoms_around_the_adatom_A": "Na 0.00 0.00 0.00; H 1.60 -1.60 1.20; H -1.60 1.60 1.20; Ge 2.04 -2.04 -0.23; Ge -2.04 2.04 -0.23; Ge 0.09 -2.93 -1.48; Ge 2.94 -0.09 -1.48; Ge -2.94 0.10 -1.48; Ge -0.10 2.94 -1.48; Ge -1.41 -1.41 -2.78; Ge 1.41 1.41 -2.78"}, "saddle of the hop in the easiest direction": {"energy_over_the_lowest_site_eV": 0.033, "nearest_neighbours_A": "1 H at 2.92, 1 H at 2.93, 1 H at 2.94, 1 H at 2.95, 2 Ge at 3.04, 1 Ge at 3.44, 1 Ge at 3.49, 2 Ge at 3.50, 1 Ge at 3.51", "height_over_the_clean_slab's_outermost_atom_A": -0.6, "most_displaced_atom_of_the_slab": "H, by 0.12 Å", "adatom's_Bader_charge_e": 0.89, "adatom's_Hirshfeld_moment_muB": 0.0, "adatom's_rough_share_of_the_motion_along_the_path": 0.98, "atoms_around_the_adatom_A": "Na 0.00 0.00 0.00; H -2.85 0.16 0.59; H -0.15 2.86 0.59; H 0.17 -2.87 0.60; H 2.88 -0.16 0.59; Ge -1.50 1.51 -2.16; Ge 1.52 -1.51 -2.15; Ge 0.01 0.00 -3.44; Ge -3.34 0.54 -0.84; Ge -0.52 3.35 -0.84; Ge 0.55 -3.36 -0.84; Ge 3.37 -0.54 -0.84"}, "saddle of the hop in another direction": {"energy_over_the_lowest_site_eV": 0.35, "nearest_neighbours_A": "1 H at 2.20, 1 H at 2.21, 2 Ge at 2.96, 1 Ge at 3.24", "height_over_the_clean_slab's_outermost_atom_A": 0.56, "most_displaced_atom_of_the_slab": "H, by 0.14 Å", "adatom's_Bader_charge_e": 0.88, "adatom's_Hirshfeld_moment_muB": 0.0, "adatom's_rough_share_of_the_motion_along_the_path": 0.98, "atoms_around_the_adatom_A": "Na 0.00 0.00 0.00; H -1.52 -1.49 -0.56; H 1.49 1.52 -0.56; Ge 1.06 1.86 -2.05; Ge -1.86 -1.06 -2.05; Ge 0.10 -0.10 -3.24; H -3.90 1.06 -0.50; H -1.06 3.90 -0.50; Ge -0.73 3.57 -1.98; Ge -3.57 0.73 -1.98"}, "other site 1": {"energy_over_the_lowest_site_eV": 0.024, "nearest_neighbours_A": "2 H at 2.51, 2 Ge at 3.09, 2 Ge at 3.10, 1 Ge at 3.44", "height_over_the_clean_slab's_outermost_atom_A": -0.7, "most_displaced_atom_of_the_slab": "H, by 0.08 Å", "adatom's_Bader_charge_e": 0.89, "adatom's_Hirshfeld_moment_muB": 0.0, "atoms_around_the_adatom_A": "Na 0.00 0.00 0.00; H 2.28 -0.79 0.69; H -0.80 2.28 0.69; Ge -2.17 0.86 -2.02; Ge 0.86 -2.17 -2.03; Ge 2.76 -1.20 -0.76; Ge -1.20 2.76 -0.76; Ge -0.64 -0.64 -3.32; H -0.46 -3.57 0.73; H -3.58 -0.46 0.73; Ge -0.10 -4.01 -0.71; Ge -4.01 -0.10 -0.71"}}, "in_the_other_searches": {"rev-vdW-DF2": {"lowest site": {"nearest_neighbours_A": "2 H at 2.75, 1 H at 2.83, 1 H at 2.84, 2 Ge at 3.17, 1 Ge at 3.48, 1 Ge at 3.49, 1 Ge at 3.54, 1 Ge at 3.55, 1 Ge at 3.71", "size_of_the_adatom's_moment_muB": 0.0}, "saddle of the easiest hop": {"nearest_neighbours_A": "2 H at 2.40, 2 Ge at 2.94, 2 Ge at 3.33", "size_of_the_adatom's_moment_muB": 0.02}}}, "clean_surface": {"band_edges_on_a_Γ_centred_2x2_mesh_from_the_vacuum_eV": {"r²SCAN+rVV10": [-4.9, -3.54], "HSE06+D3(BJ)": [-5.07, -3.34]}, "the_same_at_the_k_points_of_the_adatom's_runs,_which_can_miss_the_edges": {"r²SCAN+rVV10": [-4.93, -3.54], "HSE06+D3(BJ)": [-5.11, -3.32]}}, "free_atom": {"moment_muB": {"r²SCAN+rVV10": 1.0, "rev-vdW-DF2": 1.0, "PBEsol": 1.0, "HSE06+D3(BJ)": 1.0}}, "notes_on_the_results": {"doubts": ["Its lowest site leaves the surface's caps whole. One or two starts with the atom inside the surface's bonds to H gave no converged structure with such a bond open, which doesn't rule out a lower one.", "At the lowest site the atom lies within the top layers, with six or more of their atoms around it, so it is no ordinary adatom.", "In r²SCAN+rVV10 the lowest site, saddle of the hop in the easiest direction, saddle of the hop in another direction and other site 1 have partly filled or nearly touching levels, so the energy and moment there may depend on the cell and the k-mesh, and no polaron was sought.", "In HSE06+D3(BJ) the lowest site, saddle of the hop in the easiest direction and saddle of the hop in another direction have partly filled or nearly touching levels, so the energy and moment there may depend on the cell and the k-mesh, and no polaron was sought."]}, "run_times": ["r²SCAN+rVV10 relaxation of a clean slab (80 atoms): 104 s on 16 vCPUs (AMD EPYC).", "search for sites and paths on the learned potential PET-MAD-S v1.6.0 (81 atoms): 102 s on 8 vCPUs (Intel Xeon).", "r²SCAN+rVV10 single points that steer the search in the DFT code, 11 runs (81 atoms): 9 to 15 s each on one H100.", "search for sites and paths on the learned potential PET-MAD-S v1.6.0, corrected to the DFT points so far, 6 runs (81 atoms): 139 to 312 s each on 8 vCPUs (AMD EPYC, Intel Xeon).", "r²SCAN+rVV10 points that settle a minimum, and its search for lower states, in the DFT code, 10 runs (81 atoms): 26 to 84 s each on one H100.", "r²SCAN+rVV10 points that settle a saddle, and its search for lower states, in the DFT code, 3 runs (81 atoms): 33 s each on one H100.", "search for sites between the caps, on the learned potential PET-MAD-S v1.6.0 (81 atoms): 81 s on 16 vCPUs (AMD EPYC).", "search for sites between the caps, on the learned potential PET-OMat-S v1.0.0 (81 atoms): 39 s on 16 vCPUs (Intel Xeon).", "r²SCAN+rVV10 single point of a clean slab, with the search for lower states, in the DFT code (80 atoms): 138 s on 16 vCPUs (AMD EPYC).", "r²SCAN+rVV10 states of a free atom in the DFT code (1 atoms): 128 s on 8 vCPUs (Intel Xeon).", "r²SCAN+rVV10 single point of a clean slab, for its band edges, in the DFT code (80 atoms): 9 s on one H200.", "rev-vdW-DF2 relaxation of a clean slab, 2 runs (80 atoms): 44 to 374 s each on 16 vCPUs (AMD EPYC 9755, Intel Xeon 6975P-C).", "rev-vdW-DF2 points that settle a minimum, and its search for lower states, in the DFT code, 3 runs (81 atoms): 28 to 74 s each on one H100.", "PBEsol relaxation of a clean slab, 2 runs (80 atoms): 28 to 129 s each on 16 vCPUs (Intel Xeon).", "PBEsol points that settle a minimum, and its search for lower states, in the DFT code, 3 runs (81 atoms): 24 to 38 s each on one H100.", "r²SCAN+rVV10 single points for the adatom's vibrations in the DFT code, 3 runs (81 atoms): 16 to 19 s each on one H100.", "rev-vdW-DF2 single point of a clean slab, with the search for lower states, in the DFT code (80 atoms): 160 s on 16 vCPUs (AMD EPYC).", "rev-vdW-DF2 states of a free atom in the DFT code (1 atoms): 24 s on 8 vCPUs (AMD EPYC).", "rev-vdW-DF2 points that settle a saddle, and its search for lower states, in the DFT code, 3 runs (81 atoms): 32 to 91 s each on one H100.", "rev-vdW-DF2 single points that steer the search in the DFT code, 5 runs (81 atoms): 12 to 16 s each on one H100.", "PBEsol single point of a clean slab, with the search for lower states, in the DFT code (80 atoms): 98 s on 16 vCPUs (Intel Xeon).", "PBEsol states of a free atom in the DFT code (1 atoms): 26 s on 8 vCPUs (Intel Xeon).", "PBEsol points that settle a saddle, and its search for lower states, in the DFT code, 3 runs (81 atoms): 26 to 33 s each on one H100.", "HSE06+D3(BJ) single point of a clean slab, with the search for lower states, in the DFT code (80 atoms): 1,901 s on 32 vCPUs (AMD EPYC 9755).", "HSE06+D3(BJ) states of a free atom in the DFT code (1 atoms): 64 s on 8 vCPUs (Intel Xeon).", "HSE06+D3(BJ) single point of a clean slab, for its band edges, in the DFT code (80 atoms): 112 s on 32 vCPUs (AMD EPYC 9755).", "HSE06+D3(BJ) single points, with the search for lower states, in the DFT code (81 atoms): 83 s on one H100."]}